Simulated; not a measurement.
{"formula": "K3Be2PaO6", "space_group": "P-3m1", "property": "effective masses", "method": {"name": "r²SCAN without spin–orbit coupling or phonons, as the bare bands' conductivity masses, averaged over each edge's carriers at 300 K", "program": "The DFT code and BoltzTraP2 26.3.1"}, "notes": ["A carrier's mass is the harmonic mean over directions.", "The distance to the next band is the least at one k-point, among the states within 0.1 eV of the edge.", "A density-of-states mass gives the effective density of states at 300 K, and can lie under the conductivity mass where a band isn't parabolic.", "Values are capped at 50 mₑ. A heavier mass is only rough, and the interpolation's noise can make it far too light.", "In reality an actinide's 5f bands are much changed by spin–orbit coupling and by correlation, which are left out, so the figures for any edge that is made of them are only a rough guide.", "The remaining notes are on the crystal's structure and ground state.", "Few compounds of Pa have been made, so a missing competing phase is likelier than usual.", "Where empty 5f levels set the gap, that in r²SCAN can be far narrower than a hybrid functional's, and we haven't tested it against measurement."], "caution": "Some of these results are doubtful; see the notes after them.", "values": {"electron_mass_mₑ": 6.5, "electron_masses_by_direction_mₑ": {"in the ab plane": 6.0, "along c": 7.8}, "electron_density_of_states_mass_mₑ": 4.4, "effective_density_of_conduction_states_at_300_K_per_cm3": 2.3e+20, "conduction_bottom_at": "A", "distance_to_the_next_conduction_band_eV": 0.03, "hole_mass_mₑ": 3.2, "hole_masses_by_direction_mₑ": {"in the ab plane": 2.1, "along c": "over 50"}, "hole_density_of_states_mass_mₑ": 4.9, "effective_density_of_valence_states_at_300_K_per_cm3": 2.7e+20, "valence_top_at": "Γ", "distance_to_the_next_valence_band_eV": 0.41}, "structure": {"cell": {"a": 5.685, "c": 6.906}, "sites": [["K", "1a", 0, 0, 0], ["K", "2d", "1/3", "2/3", 0.2614], ["Be", "2d", "1/3", "2/3", 0.6965], ["Pa", "1b", 0, 0, 0.5], ["O", "6i", 0.1766, 0.8234, 0.692]], "relaxed_in": "r²SCAN", "starting_structure": "a calculated one from the Alexandria database"}, "ground_state": {"method": "r²SCAN", "program": "dft", "energy_above_hull_meV_per_atom": 54, "magnetic_order": "none"}, "notes_on_the_results": {"notes": ["The valence band comes within 0.02 eV of its top at A too.", "Holes, whose edge lies at Γ: 2.12 mₑ in the ab plane and 350 along c, with a harmonic mean of 3.18. Their band comes within 0.02 eV of that edge at A, where the gap counts as direct. Their density-of-states mass, with all bands and valleys, is 4.91 mₑ. At the edge's own wavevector, the next band lies 0.61 eV lower. Among the states within 0.1 eV of the edge, that vertical distance falls to about 0.41 eV.", "HSE06 puts the conduction bottom at Γ, so the electrons' masses may differ from these."], "on_the_method": {"known_error": "We have no test on bands as narrow as its electrons' and holes', whose masses depend strongly on the functional, and whose real carriers often hop as small polarons."}}, "run_times": {"this_property": ["r²SCAN single point with band energies, 2 runs (12 atoms, 4×4×4 k-mesh): 8 s (bands at 44 k-points) and 14 s (bands at 38 k-points) on 4 vCPUs.", "r²SCAN single point with band energies, 3 runs (12 atoms, 4×4×4 k-mesh): from 10 s (bands at 165 k-points) to 16 s (bands at 320 k-points) on 16 vCPUs (Intel Xeon), summing to 39 s.", "BoltzTraP2, band interpolation and Boltzmann transport (12 atoms, 4 bands, 219 irreducible k-points): 5 s on 4 vCPUs (AMD EPYC).", "Together these used 12 vCPU-minutes."]}}